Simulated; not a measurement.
{"property": "capture of carriers at a defect's level", "host": "monoclinic HfO₂", "formula": "HfO2", "space_group": "P2_1/c", "defect": "an interstitial Ru", "symbol": "Ru_i", "level": "(0/-1)", "method": "Every value is calculated by DFT, and not measured, in our plane-wave PAW DFT code. Each is under its method's name: the screened hybrid HSE06; DD-r²SCAN, which is r²SCAN with a share of 1/ε∞ = 0.22 of unscreened exact exchange; the middle-range hybrid HISS; or plain r²SCAN, whose gap is too narrow. The cell has 144 sites, on r²SCAN's lattice, with one mean-value k-point and smooth cutoffs centred on 510 eV (HSE06 and HISS) and 540 eV (DD-r²SCAN and r²SCAN). Each charge's start came from a search of many sites, shapes and spins in r²SCAN and HSE06. HSE06 relaxed those starts. To find two states that a downhill path joins, one charge's structure is then given the other charge and relaxed. Each method relaxed both states at those spins, and followed each along the line through the minima, with closed shells kept unpolarised. Lower electronic states were searched for at both minima's structures, and not at the other points. The points take a looser SCF tolerance than the default, which moved a test's energy by under 0.2 meV. Where the carrier leaves its orbital on the defect, the difference of the two curves is extended as a straight line. Levels have Kumagai and Oba's correction (Phys. Rev. B 89, 195205), and count from that method's own band edges. The ions beyond the cell are added, as a second vibration that a point charge displaces, to the relaxation energies, Huang–Rhys factors, light, barriers and cross-sections. Cross-sections follow Alkauskas, Yan and Van de Walle (Phys. Rev. B 90, 075202), on each method's anharmonic curves. All take HSE06's electron–phonon coupling with the bands within 26 meV of the edge, uncorrected for the cell's charge, and a point charge's Sommerfeld factor at HSE06's harmonic mean mass. That analysis is by our own code. There is no spin–orbit coupling, dispersion term, vibrational entropy or narrowing of the gap by vibrations.", "lab_check": {"result": "This kind missed most of the marks that were set before it was compared with measurements. Only its levels passed. The figures are HSE06's, mostly for Si, Ge and GaN, and no gate oxide or silicon nitride was checked.", "levels": "Passed in HSE06 and DD-r²SCAN, and missed in the other two. 55 of 57 were found, and missed by 0.13 eV on average (10% of the gap), and by up to 0.67. DD-r²SCAN's missed by 0.13, HISS's by 0.18 and r²SCAN's by 0.28. Differences within a host missed by 0.14 eV, which is 90% of their mean size, though those over 0.2 eV had the right sign in 93% of pairs. The only three in oxides (Ga₂O₃ and ZnO) were all about 0.4 eV too shallow (34 to 71% of their depth). HSE06's gaps of GaN and AlN are 8% too narrow, and the other hybrids' 5 to 16% too wide. Oxides' gaps may be further off.", "relaxation_energies": "Missed. 20 were too large by 0.17 eV on average (53% of the measured mean), as an offset and not a factor, and the other hybrids' were larger still. In GaN about 0.07 eV of that comes from how the measured ones are defined. Changes within a host were good to 28%, and those over 0.1 eV had the right sign in 96% of pairs. Ten phonon energies were 37% too low, largely as they leave out the ions beyond the cell.", "light": "Missed. All 16 energies were too low, by 0.45 eV on average (17%; DD-r²SCAN's missed by 12% and HISS's by 11%) and by up to 1.3 in ZnO, though changes over 0.2 eV within a host all had the right sign. Ten widths in GaN were within 11% on average, but their order was unreliable.", "cross_sections": "Missed badly. 30 of 44 got a value. The 16 that release under three times their relaxation energy were off by a median factor of 10, and by up to 10⁵. The other 14 were off by a median factor of about 6,000, and by up to 10¹⁰ or more, nearly all too low, as were all 7 at attractive centres.", "barriers": "Missed. The cross-sections' own had a value for only 11, which missed by 0.02 eV on average, or as much as their size. Of the 16 classical barriers on the curves, 8 were under 0.1 eV, and the rest were 0.12 to 2.3 eV. So a high barrier or a small cross-section here doesn't show that the real capture is slow."}, "known_error": "A random sample, of 69 levels of 25 defects, was repeated in HSE06 in a cell about twice as large, at one k-point. In gaps over 2 eV the levels moved by 0.3% of the gap on average, the relaxation energies by 1.5% of their mean and the barriers by 5% of theirs. In narrower gaps those were 1.3%, 7% and 27%, the last mostly in a few cases. Cross-sections typically moved under twofold, but at worst by over 10⁵ (in Ge). By the later, fuller set of those repeats, about one in nine distances between the minima, and one in seven Huang–Rhys factors, moved by 10% or more. Searching 26 crossings in all coordinates changed their barriers by about 20% of their mean, and lowered 5 by over 0.1 eV. In a small cell, VASP's HSE06 repeated 172 sums of the two relaxation energies to 0.3% of their mean in the wider gaps, and to 0.5% in the narrower. In one more it ended in another electronic state, and was 55% higher. A barrier that rests on an extended curve is rough. Searching 47 defects again, with three times the random moves, found a state that was over 0.1 eV lower at 5 of their 154 stable charges (3%), all in oxides.", "definitions": "Q is the mass-weighted distance along the straight line from the higher charge's minimum (x = 0) to the lower's (x = 1). A charge's relaxation energy is its energy at the other's structure above its own minimum. Its phonon energy is from the cell's curvature along Q about that minimum, and its Huang–Rhys factor counts the phonons in its relaxation. A barrier on the curves is the least classical energy at which the two states meet, with the carrier at its band's edge. Tunnelling or a crossing off the line can make a real activation energy far lower, and a repulsive centre's field adds to it. Marcus's is (released − λ)²/4λ, for the mean relaxation energy λ, where the two are within twofold. A capture is inverted if it releases more than the final charge's relaxation energy. Light's energies are vertical ones, between the level and that band's edge. They're given where they lie in the gap and both charges keep the carrier on the defect, and don't show that it glows. A width is at half height, for a Gaussian. It takes one vibration along the line for all those in the cell, and so is narrower than they would give wherever soft and stiff ones both take part. A cross-section is for direct capture by many phonons alone, into one final structure, and is the coefficient over √(3kT/m), with the density-of-states mass. It leaves out capture through excited or hydrogen-like states, other vibrations, Auger capture and light, so a real one can be far larger. The carrier is taken to be in its band, though many oxides trap holes by themselves. A host's atom between the sites, with an empty site beside it, has sometimes just swung aside by about 1 Å, with its bonds whole. A small v is a vacancy.", "notes_with_values_in_HSE06_unless_they_name_another_method": ["In this host HSE06 traps a hole with no defect, about 0.11 eV from its band's edge. So a defect binds one only by as much as its level is deeper than that.", "Some of these results are doubtful; see the notes after them."], "band_gap_eV": {"HSE06": 5.72, "DD-r²SCAN": 6.58, "HISS": 6.58, "r²SCAN": 4.59}, "level_above_valence_band_eV": {"HSE06": 4.46, "DD-r²SCAN": 4.88, "HISS": 5.23, "r²SCAN": 3.55}, "distance_between_the_minima_u½Å": {"HSE06": 4.44, "DD-r²SCAN": 4.41, "HISS": 4.38, "r²SCAN": 4.43}, "longest_move_of_an_atom_Å": {"HSE06": 0.55, "DD-r²SCAN": 0.53, "HISS": 0.53, "r²SCAN": 0.54}, "part_of_each_relaxation_energy_from_ions_beyond_the_cell_eV": 0.28, "states": [{"charge": 0, "net_spin_μB": 0, "structure_in_HSE06": "One Ru lies between the sites, with 5 O at 2.01 to 2.34 Å and 5 Hf at 2.61 to 2.82 Å.", "relaxation_energy_eV": {"HSE06": 1.58, "DD-r²SCAN": 1.63, "HISS": 1.67, "r²SCAN": 1.49}, "phonon_energy_meV": {"HSE06": 32, "DD-r²SCAN": 32, "HISS": 33, "r²SCAN": 31}, "Huang_Rhys_factor": {"HSE06": 43.0, "DD-r²SCAN": 45.0, "HISS": 45.0, "r²SCAN": 42.0}}, {"charge": -1, "net_spin_μB": 1, "structure_in_HSE06": "One Ru lies between the sites, with 4 O at 2.04 to 2.28 Å and 5 Hf at 2.59 to 2.76 Å.", "relaxation_is_a_rough_one_from_an_extended_curve_in": "r²SCAN", "relaxation_energy_eV": {"HSE06": 1.54, "DD-r²SCAN": 1.58, "HISS": 1.61, "r²SCAN": 1.45}, "phonon_energy_meV": {"HSE06": 24, "DD-r²SCAN": 25, "HISS": 25, "r²SCAN": 24}, "Huang_Rhys_factor": {"HSE06": 55.0, "DD-r²SCAN": 56.0, "HISS": 56.0, "r²SCAN": 53.0}}], "electron_capture": {"reaction": "Ru_i(0) + e⁻ → Ru_i(-1)", "centre": "neutral", "energy_released_eV": {"HSE06": 1.26, "DD-r²SCAN": 1.7, "HISS": 1.34, "r²SCAN": 1.04}, "barrier_rests_on_an_extended_curve_in": "DD-r²SCAN and r²SCAN", "barrier_on_the_curves_eV": {"HSE06": 0.02, "DD-r²SCAN": 0.0, "HISS": 0.02, "r²SCAN": 0.04}, "Marcus's_barrier_eV": {"HSE06": 0.01, "DD-r²SCAN": 0.0, "HISS": 0.01, "r²SCAN": 0.03}, "emitted_light_eV": {"DD-r²SCAN": 0.11}, "absorbed_light_that_frees_the_carrier_eV": {"HSE06": 2.84, "DD-r²SCAN": 3.32, "HISS": 3.01, "r²SCAN": 2.53}, "direct_multiphonon_cross_section_at_300_K_cm²": {"HSE06": 2.7e-15, "DD-r²SCAN": 4.8e-15, "HISS": 2.8e-15, "r²SCAN": 1.3e-15}, "its_range_among_the_hybrids_in_decades": 0.2, "in_HSE06": {"coupling_eV_per_u½Å": 0.01, "coupling_taken_at": "Ru_i(-1)", "Sommerfeld_factor_at_300_K": 1.0, "coefficient_at_300_K_cm³_per_s": 2.6e-08, "cross_section_cm²": {"150 K": 3.8e-15, "450 K": 2.2e-15}, "its_activation_energy_near_300_K_eV": -0.01}}, "hole_capture": {"reaction": "Ru_i(-1) + h⁺ → Ru_i(0)", "centre": "attractive", "energy_released_eV": {"HSE06": 4.46, "DD-r²SCAN": 4.88, "HISS": 5.23, "r²SCAN": 3.55}, "barrier_rests_on_an_extended_curve_in": "DD-r²SCAN and HISS", "barrier_on_the_curves_eV": {"HSE06": "not found, as too few points count", "DD-r²SCAN": "over 2.5", "HISS": "over 2.5"}, "Marcus's_barrier_eV": {"HSE06": 1.34, "DD-r²SCAN": 1.68, "HISS": 1.96, "r²SCAN": 0.73}, "emitted_light_eV": {"HSE06": 2.88, "DD-r²SCAN": 3.26, "HISS": 3.56, "r²SCAN": 2.05}, "its_width_at_0_K_eV": {"HSE06": 0.48, "DD-r²SCAN": 0.49, "HISS": 0.5, "r²SCAN": 0.47}, "absorbed_light_that_frees_the_carrier_eV": {"DD-r²SCAN": 6.47}, "doubts_on_the_cross_section": "An attractive centre often captures much faster through its hydrogen-like states.", "direct_multiphonon_cross_section_at_300_K_cm²": {"DD-r²SCAN": "under 1e-24", "HISS": "under 1e-24", "r²SCAN": "under 1e-24"}, "in_HSE06": {"coupling_eV_per_u½Å": 0.0099, "coupling_taken_at": "Ru_i(-1)", "Sommerfeld_factor_at_300_K": 15.0}}, "agreement_between_methods": {"the_level_lies": {"in the gap's upper half": "HSE06, DD-r²SCAN, HISS and r²SCAN"}, "the_lower_barrier_on_the_curves_is": {"the electron's": "DD-r²SCAN, HISS and r²SCAN"}, "the_electron's_capture_is": {"not inverted": "HSE06, HISS and r²SCAN", "inverted": "DD-r²SCAN"}, "the_hole's_capture_is": {"inverted": "HSE06, DD-r²SCAN, HISS and r²SCAN"}, "range_of_λ_among_the_hybrids_as_percent_of_its_mean": 5}, "atoms_in_HSE06": {"orbital_that_takes_the_carrier": "By Löwdin's projections at x = 0.4 and one k-point, which can make like atoms differ, it has 63% on Ru1 (mostly d), 7% on O3 (mostly p) and 6% on O4 (mostly p), and 1% on the half of the atoms that is furthest from the defect.", "bonds_and_near_distances_that_change_most_Å_from_0_to_-1": ["O4–Ru1 2.185 → 2.857", "Hf6–O3 2.433 → 2.199", "Hf5–Ru1 2.822 → 2.655", "O5–Ru1 2.336 → 2.209", "Hf1–Ru1 2.607 → 2.724", "O3–Ru1 2.168 → 2.283"], "columns": "atom | place at x = 0, in Å from the defect's middle | move to x = 1, in Å | moments at x = 0 and 1, in μB | Bader charges likewise", "nearest_atoms": ["Ru1 | 0.00 0.00 0.00 | 0.06 -0.20 -0.05 | 0.00 0.80 | 0.26 -0.09", "O1 | 0.95 1.30 -1.20 | 0.01 -0.03 0.06 | 0.00 0.01 | -1.27 -1.28", "O2 | -1.49 -1.13 0.99 | -0.04 -0.02 -0.02 | 0.00 0.00 | -1.37 -1.37", "O3 | -0.97 -1.15 -1.56 | -0.14 -0.12 -0.13 | 0.00 0.07 | -1.37 -1.39", "O4 | 0.38 1.60 1.44 | -0.17 0.40 0.33 | 0.00 0.04 | -1.32 -1.36", "O5 | 1.46 -1.82 -0.08 | 0.04 -0.05 -0.05 | 0.00 0.01 | -1.34 -1.33", "Hf1 | -0.55 2.53 -0.26 | 0.04 -0.07 0.08 | 0.00 -0.01 | 2.62 2.60", "Hf2 | 2.51 -0.07 -0.75 | 0.03 0.00 0.00 | 0.00 0.02 | 2.65 2.60", "Hf3 | -0.94 0.34 2.46 | 0.01 0.06 -0.09 | 0.00 0.03 | 2.68 2.65", "Hf4 | -2.64 0.00 -0.67 | 0.02 -0.02 -0.01 | 0.00 -0.01 | 2.69 2.66", "Hf5 | -0.41 -2.78 -0.27 | -0.02 -0.02 -0.03 | 0.00 0.00 | 2.71 2.66", "Hf6 | -2.25 -2.25 -3.32 | 0.00 0.01 0.01 | 0.00 0.02 | 2.77 2.77"]}, "curves_in_HSE06": {"columns": "x | Q in u½Å | the cell's energy in eV above its own minimum, of Ru_i(0) | of Ru_i(-1). Brackets mark a point that the curve leaves out, as one charge's electrons are changing their state there or before it, and a dash one that wasn't obtained.", "points": ["-0.77 | -3.40 | 2.650 | –", "-0.60 | -2.68 | 1.447 | –", "-0.43 | -1.92 | 0.643 | –", "-0.27 | -1.19 | 0.217 | (1.641)", "0.00 | 0.00 | 0.000 | 1.261", "0.20 | 0.89 | 0.083 | 0.805", "0.40 | 1.77 | 0.290 | 0.454", "0.60 | 2.66 | 0.575 | 0.205", "0.80 | 3.55 | 0.913 | 0.053", "1.00 | 4.44 | 1.299 | 0.000", "1.33 | 5.89 | 2.064 | 0.166", "1.61 | 7.16 | (2.897) | 0.631", "1.89 | 8.38 | (3.952) | 1.421", "2.17 | 9.61 | – | 2.616"]}, "host_crystal": {"primitive_cell_Å": ["5.1136 0.0000 -0.0068", "0.0000 5.1816 0.0000", "-0.8647 0.0000 5.2237"], "supercell_matrix": [[-1, 2, -1], [1, 2, 1], [2, -1, -1]], "nearest_image_Å": 12.4, "means_over_directions_in_r²SCAN": {"optical_permittivity": 4.55, "static_permittivity": 17.6, "mean_longitudinal_optical_phonon_meV": 83}, "masses_of_one_band_and_valley_in_HSE06": {"electron": {"density_of_states": 1.6, "harmonic_mean": 1.3}, "hole": {"density_of_states": 3.1, "harmonic_mean": 2.7}}}, "notes_on_the_results": {"notes_with_values_in_HSE06_unless_they_name_another_method": ["This Ru_i(0) lies 0.62 eV above the lowest that was found at that charge, and so is metastable. The level between the two charges' lowest states is at 5.07 eV from the valence band's edge.", "At the other charge's structure Ru_i(0) has a lower electronic state than the one whose values are given: by 0.24 eV in HSE06 (net spin 2 μB), 0.42 eV in DD-r²SCAN (net spin 2 μB), 0.33 eV in HISS (net spin 2 μB) and 0.29 eV in r²SCAN (net spin 2 μB).", "Ru_i(-1) is never the lowest charge (a negative U), by at least 0.16 eV: 0 and -2 are equal at 4.91 eV from the valence band's edge."]}, "run_times": ["HSE06 relaxation and search for lower electronic states in our DFT code, 4 runs (145 atoms): 30 to 43 s each on one H200.", "HSE06 in our DFT code: both charges' relaxations, the points of both curves, and the searches for lower electronic states (145 atoms): 281 s on one H200.", "HSE06 relaxation of the perfect supercell, and band edges in the primitive cell, in our DFT code (144 atoms): 19 s on one H200.", "HSE06 electron–phonon couplings with the band edges in our DFT code (145 atoms): 110 s on one H200.", "DD-r²SCAN in our DFT code: both charges' relaxations, the points of both curves, and the searches for lower electronic states (145 atoms): 307 s on one H200.", "DD-r²SCAN relaxation of the perfect supercell, and band edges in the primitive cell, in our DFT code (144 atoms): 17 s on one H200.", "HISS in our DFT code: both charges' relaxations, the points of both curves, and the searches for lower electronic states (145 atoms): 341 s on one H200.", "HISS relaxation of the perfect supercell, and band edges in the primitive cell, in our DFT code (144 atoms): 49 s on one H200.", "r²SCAN in our DFT code: both charges' relaxations, the points of both curves, and the searches for lower electronic states (145 atoms): 3,613 s on 32 vCPUs (Intel Xeon).", "r²SCAN relaxation of the perfect supercell, and band edges in the primitive cell, in our DFT code (144 atoms): 20 s on 32 vCPUs (AMD EPYC)."]}